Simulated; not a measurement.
{"formula": "ScCo6Al5", "space_group": "Cmmm", "property": "magnetic moments under pressure", "method": {"name": "r²SCAN, from cells of slightly less and more volume with the shape and atoms relaxed, at 0 K", "program": "dft", "known_error": "In our tests of r²SCAN on three strongly magnetic metals, the net moment's fall with pressure was within 12% of the measured one in two of them, but three times too small in YFe₂, and in 29 crystals whose d ln m/d ln V was 1 or more, another meta-GGA found no magnetic order in half, and typically differed by a factor of two in the rest."}, "notes": ["The remaining notes are on the crystal's structure and ground state.", "r²SCAN puts the magnetic metals Cr, Fe and Co too low in energy beside many of their compounds, so one that has been made can seem unstable, most of all where that element is among its competing phases.", "r²SCAN can give a metal moments that are too large, or that the real one lacks, and can choose the wrong order."], "caution": "The crystal's structure or ground state is in some doubt; see the notes after the results.", "structure": {"cell": {"a": 4.091, "b": 12.275, "c": 5.733}, "sites": [["Sc", "2a", 0, 0, 0], ["Co", "4l", 0, 0.5, 0.2609], ["Co", "8n", 0, 0.1702, 0.2572], ["Al", "2d", 0, 0, 0.5], ["Al", "4i", 0, 0.3314, 0], ["Al", "4j", 0, 0.3347, 0.5]], "relaxed_in": "r²SCAN", "starting_structure": "a calculated one from the Alexandria database"}, "values": {"log_moment_slope_with_log_volume": 5.16, "hydrostatic_bulk_modulus_GPa": 154}, "ground_state": {"method": "r²SCAN", "program": "dft", "energy_above_hull_meV_per_atom": 21, "magnetic_order": "antiferromagnetic"}, "notes_on_the_results": {"notes": ["With 2% less and more volume (steps of 0.02 in ln V), and the shape and atoms relaxed, in the same magnetic order, the pressure changes by +3.25 and −2.93 GPa, which is a bulk modulus of 154 GPa. Each 1% of volume changes a by 0.35%, b by 0.35% and c by 0.31%.", "The integral of the spin density's size, which is 0.38 μB per atom, changes by −10.17% when squeezed and by +10.46% when stretched, so d ln m/d ln V is 5.16.", "The remaining notes are on the crystal's structure and ground state.", "In its magnetic order, a distortion strains the crystal by up to 1.4%, which is averaged out in the structure that is given."]}, "run_times": {"this_property": ["r²SCAN relaxation in a fixed cell, 7 runs (24 atoms, 288 k-points, spin-polarised): from 76 s to 3.6 min (both of those: 3 steps) on 16 vCPUs, summing to 16 min."]}}